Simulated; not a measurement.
{"formula": "RhSn4", "space_group": "P3_121", "property": "surface energy and work function", "of": {"face": "(1 0 -1 0)", "termination": "half a plane of Sn, with Sn at 0.75 Å beneath it as cut"}, "method": {"name": "r²SCAN on a slab", "program": "dft", "known_error": "In our r²SCAN tests, work functions were 0.2 eV too low on average and up to 0.7 (37 faces of 16 crystals), and five elements' mean surface energies within 21% of measurement; compounds' are untested."}, "notes": ["The surface stress is rough: in our test on one face of a metal, it went from 0.8 to 1.9 N/m with the mesh and the thickness.", "The cut leaves half of one plane on each side, and a face that ends in a whole plane can have very different values.", "The cut breaks 18.6 Sn–Sn (3.00 to 3.37 Å) and 6.8 Rh–Sn (2.73 to 2.75 Å) bonds per nm², for the two new faces together.", "The slab is bare and stoichiometric. A learned potential (PET-OMat) chose its cut and starting positions, from which r²SCAN relaxed it. A reconstruction may have been missed, and no other thickness was tried.", "The values leave out spin–orbit coupling.", "The remaining notes are on the crystal's structure and ground state.", "r²SCAN puts grey tin, the reference for Sn, about 0.1 eV per atom too far below white tin, the metal (against the real difference in Mehl et al., arXiv:2010.07168). So a metal's formation energy can be about 0.1 eV too high for each Sn atom, as our fit to measured intermetallics also finds, with a wide scatter. That changes its energy above the hull only where elemental Sn is a competing phase."], "structure": {"cell": {"a": 6.833, "c": 8.653}, "sites": [["Rh", "3a", 0.3113, 0, "1/3"], ["Sn", "3b", 0.0828, 0, "5/6"], ["Sn", "3b", 0.627, 0, "5/6"], ["Sn", "6c", 0.2371, 0.497, 0.9322]], "relaxed_in": "r²SCAN", "starting_structure": "a calculated one from the Materials Cloud three-dimensional crystals database, as copied in the data set Massive Atomic Diversity", "slab": {"atoms": 60, "thickness_A": 11.8, "surface_cell": {"a": 6.83, "b": 17.31, "gamma": 90.0}}}, "values": {"surface_energy_J_per_m2": 0.79, "work_function_eV": 4.29, "tensile_surface_stress_averaged_over_directions_N_per_m": 0.6, "outer_atoms_move_out_from_slab_middle_A": {"Sn": {"least": -0.23, "greatest": -0.11}}}, "ground_state": {"method": "r²SCAN", "program": "dft", "energy_above_hull_meV_per_atom": 25, "magnetic_order": "none"}, "notes_on_the_results": {"notes": ["Another cut of this face gives 0.76 J/m², as the mean of its two sides."]}, "run_times": {"this_property": ["The learned potential PET-OMat, first guess at the structure, which DFT may not use (15 atoms): 10 s on 4 vCPUs (AMD EPYC).", "The learned potential PET-OMat, screening and relaxations of candidate slabs, 3 runs (at most 112 atoms): from 55 s (1 face) to 3.5 min (12 faces) on 16 vCPUs (AMD EPYC), summing to 6.0 min.", "r²SCAN relaxation in a fixed cell, 6 runs (cell with vacuum): from 8.8 min (30 atoms, 30 k-points, 10 steps) to 4.7 h (90 atoms, 12 k-points, 14 steps) on 16 vCPUs (AMD EPYC), summing to 6.6 h.", "r²SCAN single point, 11 runs: from 19 s (15 atoms, 8×8×8 k-mesh) to 19 min (60 atoms, 32 k-points, cell with vacuum) on 16 vCPUs, summing to 53 min.", "r²SCAN single point (90 atoms, 20 k-points, cell with vacuum): 18 min on 32 vCPUs (AMD EPYC).", "Together these used 131 vCPU-hours.", "These runs were for 6 cuts of its faces together."]}}